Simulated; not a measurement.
{"series": "Permittivity and gap: anatase TiO₂ with 1 Zr for Ti in 8 formula units, as a (hkl) film at +2% biaxial strain", "what_changes": "the film's plane", "about": "These values are gathered from the members' own records, and the series may have further members that aren't given here. A pair of members is compared in the methods that have both. The methods disagree on it if two put it in opposite orders, each by more than any stated margin, and it's otherwise too close to tell if one is within that margin. Signs are counted likewise. A percentage is null where the mean size is within the margin. Agreement between methods doesn't show that they're right.", "quantities": [{"quantity": "1000 over the static permittivity normal to the film", "methods_and_checks": ["DFT in VASP at 0 K, in small ordered cells, from structures that the learned potential PET-MAD proposed. Each functional has its own relaxations. A ferroelectric cell's permittivity is that of one frozen domain. So a dopant or strain that makes it more polar can lower it here, and yet raise it at room temperature, by bringing the Curie point nearer. No such permittivity has a check against measurements. Of the checks against measurements that bear on such cells, r²SCAN+rVV10 passed 1 and missed 4, as the members' records say. It missed the check of changes with doping and alloying. A doped cell is one arrangement in one shape of cell, either of which can decide the sign of a change."], "members": [{"member": "(001)", "note": "By formal charges, its ions' shifts give a polarisation in µC/cm² of 2.2 in r²SCAN+rVV10, 2.4 in PBEsol and 2.1 in the LDA. Its own record lists a doubt.", "r²SCAN+rVV10": 30.8, "PBEsol": 28.3, "LDA": 33.4}, {"member": "(101)", "note": "By formal charges, its ions' shifts give a polarisation in µC/cm² of 2.1 in r²SCAN+rVV10, 2.4 in PBEsol and 1.6 in the LDA. Its own record lists a doubt.", "r²SCAN+rVV10": 18.4, "PBEsol": 17.1, "LDA": 21.7}], "agreement": {"margin": 0.4, "all methods": {"on_each_member's_sign": {"agree": 2, "disagree": 0}, "on_each_pair's_order": {"agree": 1, "disagree": 0}}, "PBEsol against r²SCAN+rVV10": {"on_each_member's_sign": {"agree": 2, "disagree": 0}, "on_each_pair's_order": {"agree": 1, "disagree": 0}, "mean_difference": -1.9, "mean_absolute_difference_as_percent_of_the_mean_size": 7.7, "mean_absolute_difference_in_changes_between_members_as_percent_of_their_mean_size": 9.7}, "LDA against r²SCAN+rVV10": {"on_each_member's_sign": {"agree": 2, "disagree": 0}, "on_each_pair's_order": {"agree": 1, "disagree": 0}, "mean_difference": 2.95, "mean_absolute_difference_as_percent_of_the_mean_size": 12.0, "mean_absolute_difference_in_changes_between_members_as_percent_of_their_mean_size": 5.6}}}, {"quantity": "1000 over the mean static permittivity", "methods_and_checks": ["DFT in VASP at 0 K, in small ordered cells, from structures that the learned potential PET-MAD proposed. Each functional has its own relaxations. A ferroelectric cell's permittivity is that of one frozen domain. So a dopant or strain that makes it more polar can lower it here, and yet raise it at room temperature, by bringing the Curie point nearer. No such permittivity has a check against measurements. Of the checks against measurements that bear on such cells, r²SCAN+rVV10 passed 1 and missed 4, as the members' records say. It missed the check of changes with doping and alloying. A doped cell is one arrangement in one shape of cell, either of which can decide the sign of a change."], "members": [{"member": "(001)", "note": "By formal charges, its ions' shifts give a polarisation in µC/cm² of 2.2 in r²SCAN+rVV10, 2.4 in PBEsol and 2.1 in the LDA. Its own record lists a doubt.", "r²SCAN+rVV10": 15.4, "PBEsol": 13.6, "LDA": 14.7}, {"member": "(101)", "note": "By formal charges, its ions' shifts give a polarisation in µC/cm² of 2.1 in r²SCAN+rVV10, 2.4 in PBEsol and 1.6 in the LDA. Its own record lists a doubt.", "r²SCAN+rVV10": 16.4, "PBEsol": 15.1, "LDA": 14.4}], "agreement": {"margin": 0.4, "all methods": {"on_each_member's_sign": {"agree": 2, "disagree": 0}, "on_each_pair's_order": {"agree": 0, "disagree": 0, "too_close_to_tell": 1}}, "PBEsol against r²SCAN+rVV10": {"on_each_member's_sign": {"agree": 2, "disagree": 0}, "on_each_pair's_order": {"agree": 1, "disagree": 0}, "mean_difference": -1.55, "mean_absolute_difference_as_percent_of_the_mean_size": 9.7, "mean_absolute_difference_in_changes_between_members_as_percent_of_their_mean_size": 50.0}, "LDA against r²SCAN+rVV10": {"on_each_member's_sign": {"agree": 2, "disagree": 0}, "on_each_pair's_order": {"agree": 0, "disagree": 0, "too_close_to_tell": 1}, "mean_difference": -1.35, "mean_absolute_difference_as_percent_of_the_mean_size": 8.5, "mean_absolute_difference_in_changes_between_members_as_percent_of_their_mean_size": 130.0}}}, {"quantity": "the permittivity between fields of ±1 MV/cm normal to the film", "methods_and_checks": ["DFT in VASP at 0 K, in small ordered cells, from structures that the learned potential PET-MAD proposed. Each functional has its own relaxations. Of the checks against measurements that bear on such cells, r²SCAN+rVV10 passed none and missed 1, as the members' records say. A doped cell is one arrangement in one shape of cell, either of which can decide the sign of a change."], "members": [{"member": "(001)", "note": "Its own record lists a doubt.", "r²SCAN+rVV10": 32.5, "PBEsol": 35.4, "LDA": 30.0}, {"member": "(101)", "note": "Its own record lists a doubt.", "r²SCAN+rVV10": 53.4, "PBEsol": 56.9, "LDA": 45.8}], "agreement": {"margin": 1.4, "all methods": {"on_each_member's_sign": {"agree": 2, "disagree": 0}, "on_each_pair's_order": {"agree": 1, "disagree": 0}}, "PBEsol against r²SCAN+rVV10": {"on_each_member's_sign": {"agree": 2, "disagree": 0}, "on_each_pair's_order": {"agree": 1, "disagree": 0}, "mean_difference": 3.2, "mean_absolute_difference_as_percent_of_the_mean_size": 7.5, "mean_absolute_difference_in_changes_between_members_as_percent_of_their_mean_size": 2.9}, "LDA against r²SCAN+rVV10": {"on_each_member's_sign": {"agree": 2, "disagree": 0}, "on_each_pair's_order": {"agree": 1, "disagree": 0}, "mean_difference": -5.05, "mean_absolute_difference_as_percent_of_the_mean_size": 11.8, "mean_absolute_difference_in_changes_between_members_as_percent_of_their_mean_size": 24.4}}}, {"quantity": "the gap, in eV", "methods_and_checks": ["DFT in VASP at 0 K, in small ordered cells, from structures that the learned potential PET-MAD proposed. Each functional has its own relaxations, but for the hybrids and any G₀W₀, which are on the r²SCAN+rVV10 structures. Of the checks against measurements that bear on such cells, HSE06 passed 1 and missed none, as the members' records say. A doped cell is one arrangement in one shape of cell, either of which can decide the sign of a change."], "members": [{"member": "(001)", "note": "Its own record lists a doubt.", "r²SCAN+rVV10": 2.49, "PBEsol": 2.11, "LDA": 1.99, "HSE06": 3.64, "dielectric-dependent hybrid": 3.54}, {"member": "(101)", "note": "Its own record lists a doubt.", "r²SCAN+rVV10": 2.59, "PBEsol": 2.21, "LDA": 2.16, "HSE06": 3.74, "dielectric-dependent hybrid": 3.63}], "agreement": {"margin": 0.02, "all methods": {"on_each_member's_sign": {"agree": 2, "disagree": 0}, "on_each_pair's_order": {"agree": 1, "disagree": 0}}, "PBEsol against r²SCAN+rVV10": {"on_each_member's_sign": {"agree": 2, "disagree": 0}, "on_each_pair's_order": {"agree": 1, "disagree": 0}, "mean_difference": -0.38, "mean_absolute_difference_as_percent_of_the_mean_size": 15.0, "mean_absolute_difference_in_changes_between_members_as_percent_of_their_mean_size": 0.0}, "LDA against r²SCAN+rVV10": {"on_each_member's_sign": {"agree": 2, "disagree": 0}, "on_each_pair's_order": {"agree": 1, "disagree": 0}, "mean_difference": -0.465, "mean_absolute_difference_as_percent_of_the_mean_size": 18.3, "mean_absolute_difference_in_changes_between_members_as_percent_of_their_mean_size": 70.0}, "HSE06 against r²SCAN+rVV10": {"on_each_member's_sign": {"agree": 2, "disagree": 0}, "on_each_pair's_order": {"agree": 1, "disagree": 0}, "mean_difference": 1.15, "mean_absolute_difference_as_percent_of_the_mean_size": 45.3, "mean_absolute_difference_in_changes_between_members_as_percent_of_their_mean_size": 0.0}, "dielectric-dependent hybrid against r²SCAN+rVV10": {"on_each_member's_sign": {"agree": 2, "disagree": 0}, "on_each_pair's_order": {"agree": 1, "disagree": 0}, "mean_difference": 1.04, "mean_absolute_difference_as_percent_of_the_mean_size": 41.1, "mean_absolute_difference_in_changes_between_members_as_percent_of_their_mean_size": 10.0}}}]}